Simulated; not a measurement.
{"formula": "Zr2Si2TeS", "space_group": "P4mm", "property": "electric field gradients and quadrupole couplings", "method": {"name": "r²SCAN", "program": "dft", "known_error": "In our tests on 74 crystals, 83 quadrupole couplings of various elements lay typically 10% from the measured ones, and within 25% four times in five, though small ones can be far off."}, "notes": ["The gradients are for atoms at rest. Vzz is the tensor's principal value of largest size. A coupling is the size of eQVzz/h, for the isotope's tabulated quadrupole moment Q (Stone, IAEA, INDC(NDS)-0833, 2021). A site's number counts its element's sites in the structure's order.", "Spin–orbit coupling is left out, which can move the gradients at and beside Te. In our tests it moved some heavy elements' by next to nothing, and Bi's in Bi₂Se₃ by over half.", "At Zr1, Zr2, Si and Te, a coarser mesh of k-points may change the gradient by up to a quarter, or by 0.04 × 10²¹ V/m² where it is small."], "values": {"sites": {"Zr1": {"Vzz_1e21_V_per_m2": 3.73, "asymmetry": 0.0, "isotope": "91Zr", "quadrupole_coupling_size_MHz": 15.9, "highest_NQR_line_MHz": 4.76}, "Zr2": {"Vzz_1e21_V_per_m2": 2.09, "asymmetry": 0.0, "isotope": "91Zr", "quadrupole_coupling_size_MHz": 8.89, "highest_NQR_line_MHz": 2.67}, "Si": {"Vzz_1e21_V_per_m2": -5.27, "asymmetry": 0.01}, "Te": {"Vzz_1e21_V_per_m2": 5.31, "asymmetry": 0.0}, "S": {"Vzz_1e21_V_per_m2": -4.81, "asymmetry": 0.0, "Vzz_axis": "along c", "isotope": "33S", "quadrupole_coupling_size_MHz": 8.07, "highest_NQR_line_MHz": 4.03}}}, "structure": {"cell": {"a": 3.589, "c": 9.279}, "sites": [["Zr", "1a", 0, 0, 0], ["Zr", "1b", 0.5, 0.5, 0.4658], ["Si", "2c", 0.5, 0, 0.236], ["Te", "1a", 0, 0, 0.6211], ["S", "1b", 0.5, 0.5, 0.907]], "relaxed_in": "r²SCAN", "starting_structure": "a calculated one from the Open Quantum Materials Database"}, "ground_state": {"method": "r²SCAN", "program": "dft", "energy_above_hull_meV_per_atom": 35, "magnetic_order": "none"}, "notes_on_the_results": {"notes": ["By Löwdin's projections, S's p orbital along the axis of Vzz holds 1.65 electrons, and the two across it 1.52 each on average. These counts move charge from anions to cations, so they compare only between sites with like neighbours, and to about 0.03 electron. In our tests an imbalance of under 0.2 electron followed the gradient poorly."]}, "run_times": {"this_property": ["r²SCAN single point with electric field gradients (6 atoms, 3,380 k-points): 12 s on 16 vCPUs (AMD EPYC).", "r²SCAN single point with electric field gradients (6 atoms, 1,568 k-points): 18 s on 4 vCPUs (AMD EPYC).", "r²SCAN single point (6 atoms, 726 k-points): 15 s on 4 vCPUs (AMD EPYC).", "Together these used 5.4 vCPU-minutes."]}}